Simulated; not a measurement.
{"formula": "Ba2CaTe3", "space_group": "P-3m1", "property": "effective masses", "method": {"name": "r²SCAN+rVV10 without spin–orbit coupling or phonons, as the bare bands' conductivity masses, averaged over each edge's carriers at 300 K", "program": "The DFT code and BoltzTraP2 26.3.1", "known_error": "In our tests against HSE06 with spin–orbit coupling, r²SCAN's mean masses were 8% off for the electrons of 12 semiconductors and 13% off for the holes of nine, which were mostly too light."}, "notes": ["A carrier's mass is the harmonic mean over directions.", "The distance to the next band is the least at one k-point, among the states within 0.1 eV of the edge.", "Spin–orbit coupling on its heavy atoms can change the masses markedly.", "The remaining notes are on the crystal's structure and ground state.", "The gap in r²SCAN+rVV10 is typically 20 to 30% too narrow, by our tests.", "With spin–orbit coupling a gap in r²SCAN+rVV10 is usually too narrow, so it needn't be nearer the real one than the gap without."], "structure": {"cell": {"a": 4.797, "c": 11.804}, "sites": [["Ba", "2d", "1/3", "2/3", 0.3227], ["Ca", "1a", 0, 0, 0], ["Te", "1b", 0, 0, 0.5], ["Te", "2d", "1/3", "2/3", 0.8551]], "relaxed_in": "r²SCAN+rVV10", "starting_structure": "a calculated one from the Open Quantum Materials Database"}, "values": {"electron_mass_mₑ": 0.38, "electron_density_of_states_mass_mₑ": 0.96, "effective_density_of_conduction_states_at_300_K_per_cm3": 2.4e+19, "conduction_bottom_at": "M", "distance_to_the_next_conduction_band_eV": 1.29, "hole_mass_mₑ": 0.64, "hole_masses_by_direction_mₑ": {"in the ab plane": 0.73, "along c": 0.51}, "hole_density_of_states_mass_mₑ": 0.64, "effective_density_of_valence_states_at_300_K_per_cm3": 1.3e+19, "valence_top_at": "Γ", "distance_to_the_next_valence_band_eV": 0.03}, "ground_state": {"method": "r²SCAN+rVV10", "program": "dft", "energy_above_hull_meV_per_atom": 24, "magnetic_order": "none"}, "run_times": {"this_property": ["r²SCAN+rVV10 single point with band energies (6 atoms, 50 k-points, bands at 31 k-points): 9 s on 4 vCPUs (AMD EPYC).", "r²SCAN+rVV10 single point with band energies, 5 runs (6 atoms, 50 k-points): from 7 s (bands at 259 k-points) to 11 s (bands at 254 k-points) on 16 vCPUs (AMD EPYC), summing to 43 s.", "BoltzTraP2, band interpolation and Boltzmann transport (6 atoms, 5 bands, 684 irreducible k-points): 17 s on 4 vCPUs (Intel Xeon).", "Together these used 13 vCPU-minutes."]}}